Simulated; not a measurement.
{"formula": "CsHf2Br9", "space_group": "P2/c", "property": "refractive index and optical absorption", "method": {"name": "r²SCAN+rVV10 by independent particles, moved to HSE06's gap, without excitons, local fields, phonons or spin–orbit coupling", "program": "dft", "known_error": "In our tests on 54 crystals with direct gaps over 1.2 eV, it missed the refractive index measured below the gap by 3% on average, while Abbe numbers were about a quarter too high, and absorption near the edge was often only half the measured."}, "notes": ["The onsets rest on HSE06's gap, which is too narrow in such halides, and leave out excitons, which lower a real edge and so take back part of that error. In our tests on five, that gap lay from 1.5 eV under the measured edge of absorption to 0.3 above it.", "Coordinates of k are in the reciprocal axes of the conventional cell.", "The remaining notes are on the crystal's structure and ground state.", "The gap of a halide in r²SCAN+rVV10 is typically 25 to 35% too narrow, by our tests."], "caution": "Some of these results are doubtful; see the notes after them.", "values": {"refractive_index_at_long_wavelengths": 1.96, "electronic_permittivity": 3.85, "refractive_index_at_589_nm": 2.02, "refractive_index_at_589_nm_by_polarisation": {"along b": 2.02, "at 42° from a": 2.02, "at 19° from c": 2.03}, "birefringence_at_long_wavelengths": 0.01, "birefringence_at_589_nm": 0.011, "abbe_number": 21, "onset_of_direct_absorption_at_1_per_μm_eV": 4.3, "onset_above_band_gap_eV": 0.18, "onset_of_direct_absorption_at_10_per_μm_eV": 4.46, "direct_absorption_at_589_nm_per_μm": 0, "efficiency_of_an_ideal_solar_cell_0.5_μm_thick_by_direct_absorption_percent": 0.0}, "structure": {"cell": {"a": 9.946, "b": 6.662, "c": 12.976, "beta": 112.69}, "sites": [["Cs", "2e", 0, 0.0915, 0.25], ["Hf", "4g", 0.3244, 0.2477, 0.6314], ["Br", "2f", 0.5, 0.4505, 0.25], ["Br", "4g", 0.1058, 0.4015, 0.6535], ["Br", "4g", 0.2039, 0.0823, 0.0536], ["Br", "4g", 0.2961, 0.4075, 0.4506], ["Br", "4g", 0.4112, 0.0909, 0.8439]], "relaxed_in": "r²SCAN+rVV10", "starting_structure": "a calculated one from the Materials Project"}, "ground_state": {"method": "r²SCAN+rVV10", "program": "dft", "energy_above_hull_meV_per_atom": 0, "magnetic_order": "none"}, "notes_on_the_results": {"notes": ["Every transition is moved up by 0.75 eV, which makes the least direct gap 4.24 eV, as in HSE06. The band gap in HSE06 is 4.12 eV, and without phonons nothing is absorbed between the two.", "The transition across r²SCAN+rVV10's least direct gap, at a point near k = (0.5, 0.25, 0), is forbidden or nearly so: its Kane energy 2|p|²/m is under 0.01 eV. The first transition at that point whose mean Kane energy is 1 eV or more lies 0.51 eV higher.", "The polarisations' onsets lie close together: their spread, from where one reaches 1 per μm to where all do, is 0.04 eV.", "Up to 11 eV, the mean ε₂, smoothed, has peaks of 5.3 at 4.9 eV, 4.7 at 7.2 eV, 4.8 at 8.9 eV and 3.5 at 10.5 eV.", "Spin–orbit coupling, which is left out, narrows the least direct gap by 0.14 eV, and may move the onsets by as much."]}, "run_times": {"this_property": ["HSE06 single point with band energies (24 atoms, 9 k-points, bands at 9 k-points): 52 s on 32 vCPUs (AMD EPYC).", "r²SCAN+rVV10 single point with independent-particle optics, 2 runs (24 atoms, 24 k-points): 32 s (1 k-point for the optics, 76 empty bands) and 8.5 min (156 empty bands) on 16 vCPUs (AMD EPYC).", "Together these used 2.9 vCPU-hours."]}}